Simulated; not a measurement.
{"formula": "TaNi3", "space_group": "P2_1/m", "property": "relaxed structure and ground state", "method": {"name": "LDA", "program": "dft", "in_general": "The crystal is relaxed with density functional theory in a plane-wave PAW code, using LDA, the local density approximation, with spin. DFT starts from a learned potential's guess (PET-MAD or PET-OMat) where that lies near the starting structure, and from the starting structure too where the guess goes far. A few collinear magnetic orders are tried wherever a moment survives, and the relaxation keeps the starting symmetry unless such an order lowers it. All this is at 0 K, for perfectly ordered crystals, without zero-point energy, spin–orbit coupling, a Hubbard U or long-range dispersion forces.", "caveats": ["Its PAW files were made for PBE, and in tests two programs' LDA formation energies typically differed by 0.01 eV per atom, and by 0.02 in oxides."]}, "values": {"volume_Å3_per_atom": 11.56, "density_g_per_cm3": 12.83, "formation_energy_eV_per_atom": -0.409, "band_gap_eV": 0.0, "magnetic_order": "none"}, "structure": {"cell": {"a": 4.442, "b": 5.011, "c": 8.459, "beta": 100.85}, "sites": [["Ta", "2e", 0.1131, 0.25, 0.378], ["Ta", "2e", 0.29, 0.25, 0.8727], ["Ni", "2e", 0.7017, 0.25, 0.1266], ["Ni", "2e", 0.8656, 0.25, 0.6239], ["Ni", "4f", 0.2054, 0.0013, 0.1233], ["Ni", "4f", 0.3856, 0.5024, 0.6267]], "relaxed_in": "LDA", "starting_structure": "a calculated one from the Materials Project", "before_relaxation": {"space_group": "P2_1/m", "cell": {"a": 4.5, "b": 5.078, "c": 8.564, "beta": 100.88}, "sites": [["Ta", "2e", 0.1125, 0.25, 0.3782], ["Ta", "2e", 0.2895, 0.25, 0.8725], ["Ni", "2e", 0.7021, 0.25, 0.1266], ["Ni", "2e", 0.8658, 0.25, 0.6238], ["Ni", "4f", 0.2058, 0.0013, 0.1232], ["Ni", "4f", 0.3859, 0.5026, 0.6267]]}}, "notes_on_the_results": {"notes": ["Relaxed TaNi₃: space group P2_1/m, 16 atoms in the primitive cell, 11.56 Å³ per atom, 12.83 g/cm³", "Neighbours: Ta1 has 12 Ni at 2.51 to 2.59 Å [anticuboctahedron]. Ta2 has 12 Ni at 2.51 to 2.57 Å [cuboctahedron]. Ni1 has 4 Ta (2 at 2.51, 1 at 2.53 and 1 at 2.55 Å) and 8 Ni at 2.52 to 2.57 Å [cuboctahedron]. Ni2 has 8 Ni at 2.48 to 2.63 Å and 4 Ta (2 at 2.51, 1 at 2.53 and 1 at 2.55 Å) [anticuboctahedron]. Ni3 has 8 Ni at 2.49 to 2.57 Å and 4 Ta at 2.54 to 2.59 Å [cuboctahedron]. Ni4 has 8 Ni at 2.48 to 2.63 Å and 4 Ta (1 at 2.53, 1 at 2.54 and 2 at 2.56 Å) [anticuboctahedron]. The shortest Ta–Ta distance is 3.51 Å.", "Formation energy: −0.409 eV per atom, from bcc Ta (space group Im-3m) and ferromagnetic fcc Ni (space group Fm-3m).", "Magnetism: no moments. No lower state came from starting with parallel spins.", "Band gap (LDA): none, so it is a metal. The density of states at the Fermi level, averaged over about 0.1 eV, is 0.47 per eV per atom."]}, "run_times": {"this_calculation": ["LDA single point, 2 runs (16 atoms): 10 s (192 k-points, light settings) and 16 s (48 k-points, spin-polarised) on 4 vCPUs (AMD EPYC).", "LDA single point, 3 runs (16 atoms): from 10 s (192 k-points, spin-polarised, light settings) to 34 s (440 k-points) on 16 vCPUs (AMD EPYC), summing to 60 s.", "LDA relaxation (16 atoms, 216 k-points, 5 steps): 9 s on 16 vCPUs (AMD EPYC).", "LDA single point with band energies (16 atoms, 270 k-points, bands at 354 k-points): 22 s on 16 vCPUs (AMD EPYC).", "Together these used 26 vCPU-minutes."]}}